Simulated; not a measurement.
{"formula": "AgScGeS3", "space_group": "Pnma", "property": "orbital make-up of the electronic states", "method": {"name": "r²SCAN, with Löwdin's projections of the states", "program": "our DFT code", "known_error": "In our tests on 61 crystals, our DFT code and VASP agreed within 0.05 eV on a centre and 1 point on a share nine times in ten, but another choice of orbitals often changes a share by 10 to 60% of itself, and typically moves a centre by 0.1 eV, or by 0.3 for an early metal's d and 0.7 for a metal's p."}, "notes": ["Our DFT code projects the states on free atoms' orbitals, made orthogonal by Löwdin's method, and our own script averages over energy, so counts and shares are approximate.", "A shell's centre is the mean energy of the middle 80% of its filled states, over all its element's atoms, and its marks are the means around their 10% and 90% points. Its count includes its share of the bonds, so a formally empty shell has one too.", "Energies are from the valence-band top, and states are counted down to −12 eV, or −17 for Sc 3d, Ge 4s, Ge 4p and S 3p. A shell may have gaps between its marks, so its centre is a mean and needn't be a level. Weight in a distant band can pull a mark far out, and the centre too.", "The shares of the highest filled and the lowest empty state are means over any states that are degenerate with them. Those within 0.3 eV can differ, since a flatter band nearby can outweigh that state.", "The rest of the states lies in shells that aren't named, such as most elements' outer s, or in no orbital, as between the atoms. Most metals' empty p shells aren't projected on, so their neighbours' counts and shares take in part of that weight.", "The d shell of Sc is wide enough to take in part of the neighbours' states, so its weight in the filled states can be too high.", "The remaining notes are on the crystal's structure and ground state.", "r²SCAN puts Cu's and Ag's filled d levels too high, so such a compound's gap is typically 0.6 to 1.1 eV too narrow, and can close."], "values": {"filled_shells": {"Ag 4d": {"electrons_per_atom": 9.8, "centre_eV": -3.69, "lower_mark_eV": -4.8, "upper_mark_eV": -2.1}, "Sc 3d": {"electrons_per_atom": 1.6, "centre_eV": null, "lower_mark_eV": null, "upper_mark_eV": -1.0}, "Ge 4s": {"electrons_per_atom": 1.7, "centre_eV": -7.38, "lower_mark_eV": -13.1, "upper_mark_eV": -0.9}, "Ge 4p": {"electrons_per_atom": 2.2, "centre_eV": null, "lower_mark_eV": null, "upper_mark_eV": -0.9}, "S 3p": {"electrons_per_atom": 4.7, "centre_eV": -3.03, "lower_mark_eV": -5.5, "upper_mark_eV": -1.2}}, "shares_within_0.3_eV_of_the_valence_band_top_percent": {"S 3p": 49, "Ag 4d": 15, "Sc 3d": 12, "Ge 4s": 10, "Ge 4p": 9, "the rest": 5}, "shares_within_0.3_eV_of_the_conduction_band_bottom_percent": {"Sc 3d": 42, "Ge 4p": 20, "S 3p": 14, "Ge 4s": 3, "Ag 4d": 1, "the rest": 19}, "shares_of_the_highest_filled_state_percent": {"S 3p": 49, "Ag 4d": 15, "Sc 3d": 14, "Ge 4p": 10, "Ge 4s": 7, "the rest": 6}, "shares_of_the_lowest_empty_state_percent": {"Sc 3d": 42, "Ge 4p": 14, "S 3p": 11, "Ge 4s": 7, "Ag 4d": 1, "the rest": 26}}, "structure": {"cell": {"a": 11.593, "b": 3.587, "c": 12.052}, "sites": [["Ag", "4c", 0.1802, 0.25, 0.0836], ["Sc", "4c", 0.487, 0.25, 0.8589], ["Ge", "4c", 0.331, 0.25, 0.3963], ["S", "4c", 0.007, 0.25, 0.1999], ["S", "4c", 0.2604, 0.25, 0.7948], ["S", "4c", 0.3906, 0.25, 0.05]], "relaxed_in": "r²SCAN", "starting_structure": "a calculated one from the Open Quantum Materials Database"}, "ground_state": {"method": "r²SCAN", "program": "our DFT code", "energy_above_hull_meV_per_atom": 83, "magnetic_order": "none"}, "notes_on_the_results": {"notes": ["Part of Sc 3d lies far down, among the s bands, which pull its lower mark down to −9.6 eV, and can pull its centre too, which comes out at −3.04 eV, so neither is given as a value.", "Part of Ge 4p lies far down, among the s bands, which pull its lower mark down to −12.6 eV, and can pull its centre too, which comes out at −4.41 eV, so neither is given as a value."]}, "run_times": {"this_property": ["Our DFT code, r²SCAN single point with density of states (24 atoms, 63 k-points, 400-point k-mesh for the density of states): 1.7 min on 16 vCPUs (Intel Xeon)."]}}